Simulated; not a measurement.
{"formula": "LaPt2Sb", "space_group": "Pnma", "property": "band gap", "method": {"name": "HSE06, without phonons or spin–orbit coupling, but for the values that name the coupling", "program": "dft", "known_error": "In our tests HSE06 closed several narrow gaps, of up to 0.3 eV, and an optical one of 0.75 eV. A zero can also be false where the real crystal has a lower symmetry."}, "structure": {"cell": {"a": 8.017, "b": 6.992, "c": 6.388}, "sites": [["La", "4c", 0.0283, 0.25, 0.1638], ["Pt", "8d", 0.2059, 0.0497, 0.5587], ["Sb", "4c", 0.3931, 0.25, 0.841]], "relaxed_in": "r²SCAN", "starting_structure": "a calculated one from the Alexandria database"}, "values": {"band_gap_eV": 0.0, "band_gap_with_spin_orbit_eV": 0.0}, "ground_state": {"method": "r²SCAN", "program": "dft", "energy_above_hull_meV_per_atom": 76, "band_gap_eV": 0.0, "band_gap_with_spin_orbit_eV": 0.0, "magnetic_order": "none"}, "notes_on_the_results": {"notes": ["The valence and conduction bands overlap, by at least 0.42 eV.", "When HSE06 is made self-consistent with spin–orbit coupling, any gap is still under 0.05 eV."]}, "run_times": {"this_property": ["HSE06 single point with band energies (16 atoms, 54 k-points, bands at 11 k-points): 31 s on 16 vCPUs (AMD EPYC).", "HSE06+SOC single point with band energies (16 atoms, 54 k-points, bands at 3 k-points): 26 min on 8 vCPUs (Intel Xeon).", "Together these used 3.7 vCPU-hours."]}}